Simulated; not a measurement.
{"formula": "PbSnBr4", "space_group": "P2/m", "property": "effective masses", "method": {"name": "r²SCAN+rVV10 without spin–orbit coupling or phonons, as the bare bands' conductivity masses, averaged over each edge's carriers at 300 K", "program": "The DFT code and BoltzTraP2 26.3.1", "known_error": "Without spin–orbit coupling, masses in compounds of Tl, Pb, Bi, Po or At can be far off, and in our tests on two lead chalcogenides were about four times the measured ones or more."}, "notes": ["The layers lie in the bc plane.", "A carrier's mass is the harmonic mean over directions.", "The distance to the next band is the least at one k-point, among the states within 0.1 eV of the edge.", "Spin–orbit coupling on its heavy atoms can change the masses markedly.", "Coordinates of k are in the reciprocal axes of the conventional cell.", "The remaining notes are on the crystal's structure and ground state.", "Without spin–orbit coupling, the gap in r²SCAN+rVV10 of a halide of Tl or Pb is typically about 10% too narrow.", "With spin–orbit coupling a gap in r²SCAN+rVV10 is usually too narrow, so it needn't be nearer the real one than the gap without."], "values": {"electron_mass_mₑ": 0.43, "electron_masses_by_direction_mₑ": {"along b": 0.32, "along c": 0.33, "along a": 1.3}, "electron_mass_within_layers_mₑ": 0.33, "electron_density_of_states_mass_mₑ": 0.49, "effective_density_of_conduction_states_at_300_K_per_cm3": 8.7e+18, "conduction_bottom_at": "zone-boundary point k = (0.5, 0, 0)", "distance_to_the_next_conduction_band_eV": 0.95, "hole_mass_mₑ": 1.3, "hole_masses_by_direction_mₑ": {"at 11° from [101]": 0.71, "along b": 2.1, "at 21° from [10−1]": 2.8}, "hole_mass_within_layers_mₑ": 1.2, "hole_density_of_states_mass_mₑ": 2.2, "effective_density_of_valence_states_at_300_K_per_cm3": 8.4e+19, "valence_top_at": "near k = (0.5, 0.33, 0)", "distance_to_the_next_valence_band_eV": 0.6}, "structure": {"cell": {"a": 6.31, "b": 4.349, "c": 7.53, "beta": 90.01}, "sites": [["Pb", "1a", 0, 0, 0], ["Sn", "1f", 0, 0.5, 0.5], ["Br", "2m", 0.2637, 0, 0.3377], ["Br", "2n", 0.2672, 0.5, 0.8291]], "relaxed_in": "r²SCAN+rVV10", "starting_structure": "a calculated one from the Alexandria database"}, "ground_state": {"method": "r²SCAN+rVV10", "program": "dft", "energy_above_hull_meV_per_atom": 48, "magnetic_order": "none"}, "run_times": {"this_property": ["r²SCAN+rVV10 single point with band energies, 3 runs (6 atoms, 48 k-points): from 6 s (bands at 1 k-point) to 17 s (bands at 39 k-points) on 4 vCPUs (Intel Xeon), summing to 40 s.", "r²SCAN+rVV10 single point with band energies, 4 runs (6 atoms, 48 k-points): from 8 s (bands at 290 k-points) to 11 s (bands at 320 k-points) on 16 vCPUs (Intel Xeon), summing to 37 s.", "BoltzTraP2, band interpolation and Boltzmann transport (6 atoms, 2 bands, 622 irreducible k-points): 28 s on 4 vCPUs (AMD EPYC).", "Together these used 14 vCPU-minutes."]}}